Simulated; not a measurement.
{"property": "capture of carriers at a defect's level", "host": "β-Si₃N₄", "formula": "Si3N4", "space_group": "P6_3/m", "defect": "Mg on a site of Si next to P on a site of Si", "symbol": "Mg_Si–P_Si", "level": "(-2/-3)", "method": "Every value is calculated by DFT, and not measured, in our plane-wave PAW DFT code. Each is under its method's name: the screened hybrid HSE06; DD-r²SCAN, which is r²SCAN with a share of 1/ε∞ = 0.248 of unscreened exact exchange; the middle-range hybrid HISS; or plain r²SCAN, whose gap is too narrow. The cell has 168 sites, on r²SCAN's lattice, with one mean-value k-point and smooth cutoffs centred on 480 eV (HSE06 and HISS) and 510 eV (DD-r²SCAN and r²SCAN). Each charge's start came from a search of many sites, shapes and spins in r²SCAN and HSE06, on an earlier build. HSE06 relaxed those starts. To find two states that a downhill path joins, one charge's structure is then given the other charge and relaxed. Each method relaxed both states at those spins, and followed each along the line through the minima, with closed shells kept unpolarised. Lower electronic states were searched for at both minima's structures, and not at the other points. The points take a looser SCF tolerance than the default, which moved a test's energy by under 0.2 meV. Where the carrier leaves its orbital on the defect, the difference of the two curves is extended as a straight line. Levels have Kumagai and Oba's correction (Phys. Rev. B 89, 195205), and count from that method's own band edges. The ions beyond the cell are added, as a second vibration that a point charge displaces, to the relaxation energies, Huang–Rhys factors, light, barriers and cross-sections. Cross-sections follow Alkauskas, Yan and Van de Walle (Phys. Rev. B 90, 075202), on each method's anharmonic curves. All take HSE06's electron–phonon coupling with the bands within 26 meV of the edge, uncorrected for the cell's charge, and a point charge's Sommerfeld factor at HSE06's harmonic mean mass. That analysis is by our own code. There is no spin–orbit coupling, dispersion term, vibrational entropy or narrowing of the gap by vibrations.", "lab_check": {"result": "This kind missed most of the marks that were set before it was compared with measurements. Only its levels passed. The figures are HSE06's, mostly for Si, Ge and GaN, and no gate oxide or silicon nitride was checked.", "levels": "Passed in HSE06 and DD-r²SCAN, and missed in the other two. 55 of 57 were found, and missed by 0.13 eV on average (10% of the gap), and by up to 0.67. DD-r²SCAN's missed by 0.13, HISS's by 0.18 and r²SCAN's by 0.28. Differences within a host missed by 0.14 eV, which is 90% of their mean size, though those over 0.2 eV had the right sign in 93% of pairs. The only three in oxides (Ga₂O₃ and ZnO) were all about 0.4 eV too shallow (34 to 71% of their depth). HSE06's gaps of GaN and AlN are 8% too narrow, and the other hybrids' 5 to 16% too wide. Oxides' gaps may be further off.", "relaxation_energies": "Missed. 20 were too large by 0.17 eV on average (53% of the measured mean), as an offset and not a factor, and the other hybrids' were larger still. In GaN about 0.07 eV of that comes from how the measured ones are defined. Changes within a host were good to 28%, and those over 0.1 eV had the right sign in 96% of pairs. Ten phonon energies were 37% too low, largely as they leave out the ions beyond the cell.", "light": "Missed. All 16 energies were too low, by 0.45 eV on average (17%; DD-r²SCAN's missed by 12% and HISS's by 11%) and by up to 1.3 in ZnO, though changes over 0.2 eV within a host all had the right sign. Ten widths in GaN were within 11% on average, but their order was unreliable.", "cross_sections": "Missed badly. 30 of 44 got a value. The 16 that release under three times their relaxation energy were off by a median factor of 10, and by up to 10⁵. The other 14 were off by a median factor of about 6,000, and by up to 10¹⁰ or more, nearly all too low, as were all 7 at attractive centres.", "barriers": "Missed. The cross-sections' own had a value for only 11, which missed by 0.02 eV on average, or as much as their size. Of the 16 classical barriers on the curves, 8 were under 0.1 eV, and the rest were 0.12 to 2.3 eV. So a high barrier or a small cross-section here doesn't show that the real capture is slow."}, "known_error": "A random sample, of 69 levels of 25 defects, was repeated in HSE06 in a cell about twice as large, at one k-point. In gaps over 2 eV the levels moved by 0.3% of the gap on average, the relaxation energies by 1.5% of their mean and the barriers by 5% of theirs. In narrower gaps those were 1.3%, 7% and 27%, the last mostly in a few cases. Cross-sections typically moved under twofold, but at worst by over 10⁵ (in Ge). By the later, fuller set of those repeats, about one in nine distances between the minima, and one in seven Huang–Rhys factors, moved by 10% or more. Searching 26 crossings in all coordinates changed their barriers by about 20% of their mean, and lowered 5 by over 0.1 eV. In a small cell, VASP's HSE06 repeated 172 sums of the two relaxation energies to 0.3% of their mean in the wider gaps, and to 0.5% in the narrower. In one more it ended in another electronic state, and was 55% higher. A barrier that rests on an extended curve is rough. Searching 61 defects again, with three times the random moves, found a lower state at 7 of their 183 stable charges (4%).", "definitions": "Q is the mass-weighted distance along the straight line from the higher charge's minimum (x = 0) to the lower's (x = 1). A charge's relaxation energy is its energy at the other's structure above its own minimum. Its phonon energy is from the cell's curvature along Q about that minimum, and its Huang–Rhys factor counts the phonons in its relaxation. A barrier on the curves is the least classical energy at which the two states meet, with the carrier at its band's edge. Tunnelling or a crossing off the line can make a real activation energy far lower, and a repulsive centre's field adds to it. Marcus's is (released − λ)²/4λ, for the mean relaxation energy λ, where the two are within twofold. A capture is inverted if it releases more than the final charge's relaxation energy. Light's energies are vertical ones, between the level and that band's edge. They're given where they lie in the gap and both charges keep the carrier on the defect, and don't show that it glows. A width is at half height, for a Gaussian. It takes one vibration along the line for all those in the cell, and so is narrower than they would give wherever soft and stiff ones both take part. A cross-section is for direct capture by many phonons alone, into one final structure, and is the coefficient over √(3kT/m), with the density-of-states mass. It leaves out capture through excited or hydrogen-like states, other vibrations, Auger capture and light, so a real one can be far larger. The carrier is taken to be in its band, though many oxides trap holes by themselves. A host's atom between the sites, with an empty site beside it, has sometimes just swung aside by about 1 Å, with its bonds whole. A small v is a vacancy.", "notes_with_values_in_HSE06_unless_they_name_another_method": ["Some of these results are doubtful; see the notes after them."], "band_gap_eV": {"HSE06": 5.77, "DD-r²SCAN": 6.95, "HISS": 6.62, "r²SCAN": 4.99}, "level_above_valence_band_eV": {"HSE06": 4.81, "DD-r²SCAN": 5.52, "HISS": 5.43, "r²SCAN": 4.29}, "distance_between_the_minima_u½Å": {"HSE06": 5.77, "DD-r²SCAN": 5.6, "HISS": 4.56, "r²SCAN": 5.72}, "longest_move_of_an_atom_Å": {"HSE06": 0.98, "DD-r²SCAN": 0.96, "HISS": 0.82, "r²SCAN": 0.97}, "part_of_each_relaxation_energy_from_ions_beyond_the_cell_eV": 0.21, "states": [{"charge": -2, "net_spin_μB": 1, "structure_in_HSE06": "One Mg lies on a 4-fold site of Si, with 4 N at 1.94 to 1.99 Å. One P lies on a 4-fold site of Si, with 4 N at 1.62 to 1.85 Å. Those two atoms are 3.09 Å apart.", "relaxation_energy_eV": {"HSE06": 2.03, "DD-r²SCAN": 2.1, "HISS": 1.78, "r²SCAN": 1.98}, "phonon_energy_meV": {"HSE06": 39, "DD-r²SCAN": 38, "HISS": 40, "r²SCAN": 38}, "Huang_Rhys_factor": {"HSE06": 49.0, "DD-r²SCAN": 52.0, "HISS": 41.0, "r²SCAN": 49.0}}, {"charge": -3, "net_spin_μB": 0, "structure_in_HSE06": "One Mg lies on a 4-fold site of Si, with 4 N at 1.97 to 1.98 Å. One P lies on a 4-fold site of Si, with 3 N at 1.62 to 1.78 Å. Those two atoms are 2.84 Å apart. Of the host's other atoms, these have drawn together: Si–N from 3.11 to 2.03 Å.", "relaxation_energy_eV": {"HSE06": 1.81, "DD-r²SCAN": 1.91, "HISS": 2.01, "r²SCAN": 1.69}, "phonon_energy_meV": {"HSE06": 41, "DD-r²SCAN": 39, "HISS": 36, "r²SCAN": 40}, "Huang_Rhys_factor": {"HSE06": 41.0, "DD-r²SCAN": 45.0, "HISS": 51.0, "r²SCAN": 39.0}}], "electron_capture": {"reaction": "Mg_Si–P_Si(-2) + e⁻ → Mg_Si–P_Si(-3)", "centre": "repulsive", "energy_released_eV": {"HSE06": 0.95, "DD-r²SCAN": 1.43, "HISS": 1.2, "r²SCAN": 0.7}, "Marcus's_barrier_eV": {"HSE06": 0.12, "DD-r²SCAN": 0.04, "HISS": 0.06, "r²SCAN": 0.18}, "absorbed_light_that_frees_the_carrier_eV": {"HSE06": 2.98, "DD-r²SCAN": 3.53, "HISS": 2.97, "r²SCAN": 2.67}, "doubts_on_the_cross_section": "A point charge overstates the repulsion of so heavy or weakly screened a carrier.", "direct_multiphonon_cross_section_at_300_K_cm²": {"HSE06": 2.4e-24, "DD-r²SCAN": 3.1e-20, "HISS": 1.9e-21, "r²SCAN": "under 1e-24"}, "its_range_among_the_hybrids_in_decades": 4.1, "in_HSE06": {"coupling_eV_per_u½Å": 0.079, "coupling_taken_at": "Mg_Si–P_Si(-3)", "Sommerfeld_factor_at_300_K": 1.1e-05, "coefficient_at_300_K_cm³_per_s": 3.3e-17, "cross_section_cm²": {"150 K": "under 1e-24", "450 K": 8e-22}}}, "hole_capture": {"reaction": "Mg_Si–P_Si(-3) + h⁺ → Mg_Si–P_Si(-2)", "centre": "attractive", "energy_released_eV": {"HSE06": 4.81, "DD-r²SCAN": 5.52, "HISS": 5.43, "r²SCAN": 4.29}, "barrier_on_the_curves_eV": {"HSE06": "over 2.5", "DD-r²SCAN": "over 2.5", "HISS": "over 2.5", "r²SCAN": "not found, as too few points count"}, "Marcus's_barrier_eV": {"HSE06": 1.09, "DD-r²SCAN": 1.54, "HISS": 1.65, "r²SCAN": 0.83}, "emitted_light_eV": {"HSE06": 2.79, "DD-r²SCAN": 3.42, "HISS": 3.65, "r²SCAN": 2.32}, "its_width_at_0_K_eV": {"HSE06": 0.51, "DD-r²SCAN": 0.53, "HISS": 0.56, "r²SCAN": 0.51}, "doubts_on_the_cross_section": "An attractive centre often captures much faster through its hydrogen-like states.", "direct_multiphonon_cross_section_at_300_K_cm²": {"HSE06": "under 1e-24", "DD-r²SCAN": "under 1e-24", "HISS": "under 1e-24"}, "in_HSE06": {"coupling_eV_per_u½Å": 0.041, "coupling_taken_at": "Mg_Si–P_Si(-2)", "Sommerfeld_factor_at_300_K": 62.0}}, "agreement_between_methods": {"the_level_lies": {"in the gap's upper half": "HSE06, DD-r²SCAN, HISS and r²SCAN"}, "the_lower_barrier_on_the_curves_is": {"the electron's": "HSE06, DD-r²SCAN and HISS"}, "the_electron's_capture_is": {"not inverted": "HSE06, DD-r²SCAN, HISS and r²SCAN"}, "the_hole's_capture_is": {"inverted": "HSE06, DD-r²SCAN, HISS and r²SCAN"}, "range_of_λ_among_the_hybrids_as_percent_of_its_mean": 6}, "atoms_in_HSE06": {"orbital_that_takes_the_carrier": "By Löwdin's projections at x = 0.44 and one k-point, which can make like atoms differ, it has 43% on P1 (mostly s), 25% on N4 (mostly p) and 6% on N3 (mostly p), and 2% on the half of the atoms that is furthest from the defect.", "bonds_and_near_distances_that_change_most_Å_from_-2_to_-3": ["Si3–N4 3.194 → 2.025", "N4–P1 1.850 → 2.661", "Si3–N9 1.731 → 1.962", "N8–Si4 1.729 → 1.664", "N2–P1 1.713 → 1.777", "Si1–N4 1.714 → 1.661"], "columns": "atom | place at x = 0, in Å from the defect's middle | move to x = 1, in Å | moments at x = 0 and 1, in μB | Bader charges likewise", "nearest_atoms": ["Mg1 | 0.17 -1.33 0.76 | 0.01 0.02 -0.04 | 0.00 0.00 | 1.70 1.70", "P1 | -0.17 1.33 -0.76 | 0.08 -0.25 -0.02 | 0.37 0.00 | 2.75 2.14", "N1 | 0.07 -0.26 -0.91 | 0.31 -0.18 -0.14 | 0.01 0.00 | -2.31 -2.33", "N2 | 1.44 1.92 -0.69 | 0.06 -0.05 -0.07 | 0.03 0.00 | -2.31 -2.29", "N3 | -0.91 1.72 -2.35 | 0.04 -0.07 0.10 | 0.15 0.00 | -2.27 -2.31", "N4 | -0.90 1.58 0.92 | -0.05 0.89 0.40 | 0.17 0.00 | -2.22 -2.33", "N5 | 0.23 -0.41 2.47 | -0.19 0.14 -0.09 | 0.00 0.00 | -2.39 -2.38", "N6 | 1.66 -2.61 0.76 | -0.01 -0.01 -0.01 | 0.00 0.00 | -2.38 -2.38", "N7 | -1.38 -2.54 0.77 | 0.01 0.01 -0.02 | 0.00 0.00 | -2.38 -2.38", "Si1 | -2.44 2.32 0.78 | -0.11 0.16 0.09 | 0.03 0.00 | 3.18 3.17", "Si2 | -0.05 1.20 2.35 | -0.05 0.21 -0.01 | 0.05 0.00 | 3.19 3.19", "N8 | -2.27 4.06 0.76 | -0.19 0.13 -0.06 | 0.00 0.00 | -2.40 -2.40", "Si3 | -0.70 4.76 0.77 | -0.06 -0.33 0.09 | 0.00 0.00 | 3.19 3.17", "Si4 | -3.66 5.09 0.75 | -0.12 0.10 -0.02 | 0.00 0.00 | 3.19 3.20", "N9 | -0.90 6.48 0.77 | -0.02 -0.10 0.01 | 0.00 0.00 | -2.40 -2.35"]}, "curves_in_HSE06": {"columns": "x | Q in u½Å | the cell's energy in eV above its own minimum, of Mg_Si–P_Si(-2) | of Mg_Si–P_Si(-3). Brackets mark a point that the curve leaves out, as one charge's electrons are changing their state there or before it, and a dash one that wasn't obtained.", "points": ["-0.52 | -3.02 | 2.611 | 3.881", "-0.40 | -2.30 | 1.417 | 2.871", "-0.28 | -1.59 | 0.623 | 2.198", "-0.18 | -1.02 | 0.233 | 1.861", "0.00 | 0.00 | 0.000 | 1.602", "0.11 | 0.64 | 0.062 | 1.540", "0.22 | 1.28 | 0.199 | 1.446", "0.33 | 1.92 | 0.358 | 1.271", "0.44 | 2.56 | 0.523 | 1.022", "0.56 | 3.21 | 0.705 | 0.739", "0.67 | 3.85 | 0.917 | 0.465", "0.78 | 4.49 | 1.166 | 0.232", "0.89 | 5.13 | 1.460 | 0.066", "1.00 | 5.77 | 1.819 | 0.000", "1.17 | 6.74 | 2.589 | 0.216", "1.27 | 7.33 | 3.302 | 0.650", "1.37 | 7.92 | 4.344 | 1.457", "1.47 | 8.46 | 5.727 | 2.663"]}, "host_crystal": {"primitive_cell_Å": ["0.0000 0.0000 -2.9061", "3.8027 -6.5865 0.0000", "-7.6055 0.0000 0.0000"], "supercell_matrix": [[0, 2, 1], [0, 1, -1], [-4, -1, 0]], "nearest_image_Å": 13.2, "means_over_directions_in_r²SCAN": {"optical_permittivity": 4.02, "static_permittivity": 7.75, "mean_longitudinal_optical_phonon_meV": 130}, "masses_of_one_band_and_valley_in_HSE06": {"electron": {"density_of_states": 0.71, "harmonic_mean": 0.47}, "hole": {"density_of_states": 1.0, "harmonic_mean": 0.96}}}, "notes_on_the_results": {"notes_with_values_in_HSE06_unless_they_name_another_method": ["Mg_Si–P_Si(-2) is never the lowest charge (a negative U), by at least 0.72 eV: -1 and -3 are equal at 4.94 eV from the valence band's edge.", "This Mg_Si–P_Si(-3) lies 0.59 eV above the lowest that was found at that charge, and so is metastable. The level between the two charges' lowest states is at 4.22 eV from the valence band's edge.", "In the search for starts this pair at -3 lay above its separated parts at every Fermi level, so there it isn't bound, and would last only while they can't move.", "In HSE06 the bound on the hole's barrier holds only on this straight line. Two parabolas with the mean relaxation energy would cross at under half that height, so a bent path may be far lower.", "In HSE06, DD-r²SCAN, HISS and r²SCAN an atom moves by over 0.6 Å, so one straight vibration describes the change only roughly."]}, "run_times": ["HSE06 relaxation and search for lower electronic states in our DFT code, 4 runs (168 atoms): 17 to 37 s each on one H100.", "HSE06 in our DFT code: both charges' relaxations, the points of both curves, and the searches for lower electronic states (168 atoms): 231 s on one H100.", "HSE06 relaxation of the perfect supercell, and band edges in the primitive cell, in our DFT code (168 atoms): 27 s on one H200.", "HSE06 electron–phonon couplings with the band edges in our DFT code (168 atoms): 96 s on one H100.", "DD-r²SCAN in our DFT code: both charges' relaxations, the points of both curves, and the searches for lower electronic states (168 atoms): 207 s on one H100.", "DD-r²SCAN relaxation of the perfect supercell, and band edges in the primitive cell, in our DFT code (168 atoms): 17 s on one H200.", "HISS in our DFT code: both charges' relaxations, the points of both curves, and the searches for lower electronic states (168 atoms): 253 s on one H100.", "HISS relaxation of the perfect supercell, and band edges in the primitive cell, in our DFT code (168 atoms): 37 s on one H200.", "r²SCAN in our DFT code: both charges' relaxations, the points of both curves, and the searches for lower electronic states (168 atoms): 840 s on 32 vCPUs (Intel Xeon 6975P-C).", "r²SCAN relaxation of the perfect supercell, and band edges in the primitive cell, in our DFT code (168 atoms): 12 s on 32 vCPUs (AMD EPYC)."]}